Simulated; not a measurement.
{"formula": "CdZnCo2F8", "space_group": "Cmmm", "property": "magnetic ordering temperature, exchange couplings and magnons", "method": {"name": "r²SCAN+U (U = 2.3 eV on Co) fit to collinear orders' energies, with a classical Monte Carlo", "program": "The DFT code and UppASD 6.0.2", "known_error": "On oxides and fluorides with a U it was mostly too low, and came within a quarter of the measured ordering temperature for 7 of 9 in our first test but only 1 of 11 in a second, where it gave 0.1 to 2 times the measured one, and it was far too high for a ferromagnetic iodide."}, "notes": ["These values belong to the calculated collinear order, which may well not be the real one, and another order would have others.", "The couplings are from the energies of collinear orders, with the relaxed crystal held. 16 runs were made, in cells of up to 24 atoms. The k-meshes have 32 to 72 points.", "The model leaves out anisotropy, which can hold a collinear order against a small gain.", "The Curie–Weiss temperature is much rougher than an ordering temperature, and can have the wrong sign where couplings compete.", "A coupling's neighbours are the number of such pairs that an atom of its first site has, on average.", "With the same couplings, quantum spins S would have mean-field and Curie–Weiss temperatures (S + 1)/S times as large as these classical ones.", "With a U the couplings and magnons may still be too strong. Classical spins order too low, which can hide that in the temperature.", "The remaining notes are on the crystal's structure and ground state.", "In our tests on five chlorides and bromides, the gap in r²SCAN with a U was up to 1.5 eV too narrow. We have tested no fluoride, whose gap may be several eV too narrow.", "r²SCAN+U can choose the wrong magnetic order, or give one to a crystal that really has none."], "caution": "Some of these results are doubtful; see the notes after them.", "values": {"neel_temperature_K": null, "mean_field_temperature_K": null, "curie_weiss_temperature_K": -13, "model_keeps_the_order": false, "magnon_bandwidth_meV": null, "mean_spins_with_what_they_induce_μB": {"Co": 3.0}, "chief_couplings": [{"pair": "Co–Co", "distance_Å": 3.15, "neighbours": 1, "spins": "parallel", "J_meV": 0.44}, {"pair": "Co–Co", "distance_Å": 3.36, "neighbours": 1, "spins": "opposed", "J_meV": -2.44}, {"pair": "Co–Co", "distance_Å": 4.8, "neighbours": 4, "spins": "half opposed", "J_meV": -0.04}, {"pair": "Co–Co", "distance_Å": 5.74, "neighbours": 4, "spins": "half opposed", "J_meV": -0.15}, {"pair": "Co–Co", "distance_Å": 5.86, "neighbours": 4, "spins": "half opposed", "J_meV": -0.06}, {"pair": "Co–Co", "distance_Å": 6.51, "neighbours": 2, "spins": "opposed", "J_meV": -0.05}, {"pair": "Co–Co", "distance_Å": 6.76, "neighbours": 2, "spins": "opposed", "J_meV": -0.19}]}, "structure": {"cell": {"a": 6.763, "b": 6.813, "c": 6.508}, "sites": [["Cd", "2a", 0, 0, 0], ["Zn", "2d", 0, 0, 0.5], ["Co", "4l", 0, 0.5, 0.258], ["F", "4i", 0, 0.3202, 0], ["F", "4j", 0, 0.3029, 0.5], ["F", "8o", 0.2022, 0, 0.2697]], "relaxed_in": "r²SCAN+U (U = 2.3 eV on Co)", "starting_structure": "a calculated one from the Alexandria database"}, "ground_state": {"method": "r²SCAN+U", "program": "dft", "energy_above_hull_meV_per_atom": 23, "magnetic_order": "antiferromagnetic"}, "notes_on_the_results": {"notes": ["They are fitted to E = −Σ J e·e over pairs of unit vectors, so a positive J favours parallel spins. There are 7 couplings, out to 6.8 Å, which take in those of longer bonds. The fit misses the energies by 0.00 meV per spin, where those energies span 3.4 meV per spin.", "All of one atom's couplings add up to: Co +3.38 meV. In such a sum each counts as positive where it favours this order. In the model, parallel spins lie 3.4 meV per spin above this order, with the structure held.", "Cooled in UppASD, the model ends in a spiral or canted state, 0.04 meV per spin below this order. That gain is 2.3% of the cooled state's energy. In that state the Co–Co pairs at 5.74 Å that are parallel in this order have a mean cosine of −0.31, and the Co–Co pairs at 5.74 Å that are opposed in this order have a mean cosine of −0.31.", "In a classical Monte Carlo (UppASD) the cooled state orders at 4.1 K, against 13 K in mean field. Since that state isn't the collinear order that was calculated, neither of its temperatures is given as a value."]}, "run_times": {"this_property": ["r²SCAN+U single point, 14 runs (spin-polarised): from 13 s (12 atoms, 72 k-points) to 44 s (24 atoms, 36 k-points) on 4 vCPUs (Intel Xeon), summing to 5.4 min.", "r²SCAN+U single point, 2 runs (24 atoms, 36 k-points, spin-polarised): 12 to 17 s each on 16 vCPUs (Intel Xeon).", "UppASD, classical Heisenberg Monte Carlo temperature scan with the model's ground state (4 spins and 36 couplings per cell, supercells of some thousands of spins): 23 s on 16 vCPUs (AMD EPYC).", "Together these used 36 vCPU-minutes."]}}